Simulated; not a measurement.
{"formula": "MnAl2Se3S", "space_group": "P1", "property": "surface energy and band edges", "of": {"face": "(1 0 0)", "terminations": ["Se, with Mn at 0.70 Å beneath it as cut", "Se, with Al at 0.58 Å beneath it as cut"]}, "method": {"name": "r²SCAN on a slab", "program": "dft"}, "notes": ["The cut breaks 2.9 Al–Se (2.40 Å) and 2.9 Mn–Se (2.55 Å) bonds per nm², for the two new faces together.", "The slab's two sides differ, so its energy and stress are their means, and any pair of numbers is in the order of the terminations.", "The slab is bare and stoichiometric. A learned potential (PET-OMat) chose its cut.", "The remaining notes are on the crystal's structure and ground state.", "r²SCAN can choose the wrong magnetic order, or give one to a crystal that really has none."], "caution": "Some of these results are doubtful; see the notes after them.", "values": {"mean_surface_energy_J_per_m2": null, "ionisation_energy_eV": null, "electron_affinity_eV": null}, "structure": {"cell": {"a": 5.628, "b": 5.679, "c": 6.631, "alpha": 115.28, "beta": 114.29, "gamma": 90.54}, "sites": [["Mn", "1a", 0, 0, 0], ["Al", "1a", 0.2418, 0.7312, 0.4868], ["Al", "1a", 0.4846, 0.4861, 0.9951], ["Se", "1a", 0.1123, 0.5899, 0.7261], ["Se", "1a", 0.6003, 0.1188, 0.7272], ["Se", "1a", 0.8598, 0.8613, 0.2601], ["S", "1a", 0.3692, 0.389, 0.2463]], "relaxed_in": "r²SCAN", "starting_structure": "a calculated one from the Open Quantum Materials Database", "slab": {"atoms": 70, "thickness_A": 25.0, "surface_cell": {"a": 6.64, "b": 10.41, "gamma": 80.2}}}, "ground_state": {"method": "r²SCAN", "program": "dft", "energy_above_hull_meV_per_atom": 3, "magnetic_order": "antiferromagnetic"}, "notes_on_the_results": {"notes": ["As cut, the slab has an electric field inside, from a polar cut or from charge that passes between its sides, and it wasn't relaxed. Another termination of this face needn't have one. Such a field tilts a slab's levels, and makes its energy depend on its thickness. So its figures are unreliable, and none is given as a value.", "The remaining notes are on the crystal's structure and ground state.", "Without a U, the gap in r²SCAN of a compound with moments on an open d shell can be several times too narrow."], "on_the_method": {"known_error": "None applies, since it gives no value."}}, "run_times": {"this_property": ["The learned potential PET-OMat, first guess at the structure, which DFT may not use (14 atoms): 10 s on 4 vCPUs (AMD EPYC).", "The learned potential PET-OMat, screening and relaxations of candidate slabs, 6 runs (at most 96 atoms): from 65 s (1 face) to 3.5 min (13 faces) on 16 vCPUs, summing to 12 min.", "r²SCAN single point, 34 runs (spin-polarised): from 7 s (14 atoms, 40 k-points) to 8.9 min (70 atoms, 45 k-points, cell with vacuum) on 16 vCPUs, summing to 85 min.", "r²SCAN relaxation in a fixed cell, 2 runs (4 k-points, spin-polarised, cell with vacuum): 77 s (56 atoms, 6 steps) and 3.7 min (84 atoms, 7 steps) on 16 vCPUs.", "r²SCAN single point with band energies (84 atoms, 9 k-points, bands at 14 k-points, spin-polarised, cell with vacuum): 6.3 min on 16 vCPUs (AMD EPYC).", "r²SCAN single point with band energies (14 atoms, 24 k-points, bands at 1 k-point, spin-polarised): 17 s on 4 vCPUs (AMD EPYC).", "HSE06 single point with band energies (14 atoms, 24 k-points, bands at 5 k-points, spin-polarised): 54 s on 16 vCPUs (AMD EPYC).", "HSE06 single point (56 atoms, 4 k-points, spin-polarised, cell with vacuum): 5.5 min on 16 vCPUs (AMD EPYC).", "Together these used 31 vCPU-hours.", "These runs were for 10 cuts of its faces together."]}}